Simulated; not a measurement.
{"property": "core-level binding energies and their shifts (XPS)", "surface": "amorphous HfO₂ with 6.7 OH per nm²", "species": "MeSO3H (methanesulfonic acid), after a reaction on the surface. It is split into CH3O3S (bonded to the surface's Hf) and H (bonded to the surface's O). Within the adsorbate 1 O–H bond opened.", "structure_from": "r²SCAN+rVV10 in our DFT code relaxed it, after a search with a learned potential. That search was for the whole adsorbate and met this product on the way, so other products may lie lower, and the barrier to it wasn't calculated. In that functional it lies at -2.33 eV from the clean slab and the free adsorbate.", "series": ["Core levels of the products of the adsorption of MeSO3H on hydroxylated amorphous oxides, changing the oxide"], "slab": "The slab was cut from a glass that the learned potential PET-MAD-S 1.6 quenched from the melt, and that r²SCAN+rVV10 relaxed to zero stress. Its lower part is held, and carries three split water molecules. That potential placed the water, and annealed the slab, and r²SCAN+rVV10 then chose among several forms. Here its cell has 66 O, 28 Hf, 18 H, C and S in all, on 1.19 nm², which makes 0.84 of the added species per nm². This is one patch of 1.2 nm² of one glass, whose sites differ from each other and from other patches'.", "definition": "A binding energy is the energy that takes one electron out of that atom's core shell, with the other electrons relaxed and the nuclei held, as in the main line of an X-ray photoelectron spectrum (XPS). It counts from the clean face's vacuum level, with the substrate's own lines held where they are on the clean face, as spectra are aligned in practice. A measured spectrum counts from the sample's Fermi level, and so lies several eV lower, so it's the distances between the lines here, the substrate's included, that compare with one. A shift is this line less the other, so that a positive one is a higher binding energy. Its initial-state part is the change in the depth of the shell's Kohn–Sham level without a hole, and its final-state part is the rest, which is negative where the hole is better screened. Satellites, multiplets and vibrations are left out.", "method": "Plane-wave PAW DFT in VASP 6.6.1, in r²SCAN, HSE06 and PBEsol, all on that one structure, with a cutoff of 450 eV, real-space projectors, Gaussian smearing of 0.05 eV, the Γ point, and the Coulomb kernel cut off across the vacuum. The PAW files are O, Hf_sv_GW, H, C and S_GW. Each energy is the difference of two self-consistent total energies, with and without the hole (ΔSCF). The hole is spherical and has no spin, and the rest of the core is frozen. The runs have no spin. The electron leaves the slab. Our own classical correction turns the thin slab, with a hole in every cell, into a thick solid with one hole. It treats the hole as a charge in a layered dielectric (after Komsa and Pasquarello, Phys. Rev. Lett. 110, 095505, 2013), whose permittivity is the slab's own answer to a field in r²SCAN. With a hole the bands' fillings are held, with few or no empty bands, so VASP's warnings of too few bands and of their order are expected. The energy is minimised until a step gains under 3 meV, or for at most 16 steps (twice, if those still gain over 30), in PBEsol from the ground state's orbitals, and then in each other functional from the last one's. That aims at the state which grows out of the ground state, though where the hole pulls an empty level down, electrons can drift into it. Charges are Bader's, from critic2, and count the hole's own. They're only a rough guide to a shift, since a hole makes its atom's basin swell, and the border between two atoms of one element moves easily. So a species' gain of Bader electrons overstates what the hole draws from the slab, most of all where its atom is bonded to the surface. A bond here is a distance within about 0.4 Å of the sum of two covalent radii.", "scale": "The calculation gives only differences, so each functional is made to match one measured line of each element, which no shift depends on: O 1s at 539.9 eV in H2O gas (as given by Ozaki et al., 2016); S 2p3/2 at 170.2 eV in H2S gas (as given by Jolly, 1980); C 1s at 290.84 eV in CH4 gas (as given by Wang and Chong, 2025); Hf 4f7/2 at 14.2 eV from the Fermi level in hafnium (as given by the X-Ray Data Booklet), with HSE06 made to match r²SCAN on HfCl4 gas instead. ", "known_errors": "Our lab check was on OH, water and small molecules on oxides, half of them on TiO₂. r²SCAN missed 14 measured shifts between two lines of one element in one sample by 0.30 eV on average, or 11% of their mean size (HSE06 by 0.31 eV and PBEsol by 0.29 eV), and by 1.1 at most, and had the right sign in 14 of the 14 of 0.2 eV or more. It missed 4 distances between lines of unlike elements by 0.34 eV on average, or 0.16% (HSE06 by 0.26 eV and PBEsol by 0.53 eV), and by 0.5 at most. That met our own marks. It had no case like this one, with such a species on this sort of substrate, so these values' errors may be larger. A transition metal's own line in a compound is less sure: r²SCAN missed 6 measured shifts of Ti, Cr, Fe and Co between gases by 0.45 eV on average, or 18% (HSE06 by 0.30 eV). The scale of Hf is set in a metallic crystal, and carries over to other materials less well. On such scales r²SCAN's binding energies of gases were off from measurements by -0.1 to +0.1 eV for Sn, -1.2 to -0.3 eV for Ti, -1.1 to -0.3 eV for Cr, +0.3 to +0.4 eV for Fe and +0.2 to +0.9 eV for Co (at most 0.3%), and no other element was tested. A distance between such a line and another element's has that error too, and shifts between like compounds should be surer. On the molecules by which we chose the PAW files, r²SCAN's shifts differed on average from those of all-electron PySCF, whose whole core relaxes, by 0.03 eV for O (2%; 8 molecules; 0.05 eV in the final-state part alone), 0.29 eV for S (6%; 6 molecules; 0.05 eV in the final-state part alone), 0.05 eV for C (1%; 10 molecules; 0.03 eV in the final-state part alone) and 0.04 eV for Hf (2%; 3 molecules; 0.25 eV in the final-state part alone). In tests on a few insulators and semiconductors, a line moved by 0.03 eV on average and 0.16 at most with the holes twice as far apart, at the same coverage (21 holes, in PBEsol); by 0.03 eV on average and 0.10 at most with a thicker slab (9 holes, in PBEsol); by 0.01 eV on average and 0.08 at most with a finer k-mesh (15 holes, in PBEsol); by 0.03 eV on average and 0.13 at most with a cutoff of 600 eV and exact projectors (9 holes, in r²SCAN). Between our thin slabs of one compound, the distance of the substrate's own lines from each other varies by up to about 0.4 eV (0.7 in SrTiO₃). No shift of a surface species from a free molecule was checked against measurements, and such a one also has the error of the face's vacuum level. The lines are for this coverage, and include the field of the species in the other cells. In three PBEsol tests outside metals, a quarter of the coverage moved a line by 0.14 to 0.37 eV, or 14 to 27% of the species' change to the vacuum level. A line also depends on its structure: bonds 0.02 Å shorter moved one molecule's Hf 4f by 0.22 eV.", "substrate": {"about": "Its own lines are of a hole on one atom near the clean slab's middle, which is only 6 Å under its outermost atoms, moved by their initial-state shifts to the mean of that element's atoms there.", "binding_energy_eV": {"Hf 4f7/2": {"r²SCAN": 20.53, "HSE06": 20.5, "PBEsol": 20.19}, "O 1s": {"r²SCAN": 534.35, "HSE06": 534.35, "PBEsol": 534.51}}, "standard_deviation_of_those_atoms'_levels_in_r²SCAN_eV": {"Hf": 0.2, "O": 0.3}, "electronic_permittivity_in_the_slab's_middle_in_r²SCAN": 4.3, "change_of_the_vacuum_level_from_the_clean_face's_in_r²SCAN_eV": -0.18}, "lines": [{"line": "O 1s", "atom": "O1", "which_is": "O in CH3O3S, bonded to S, and to Hf of the surface", "atoms_like_it_with_itself": 2, "bond_lengths_ang": {"S": [1.48], "surface Hf": [2.54]}, "height_over_the_clean_face's_outermost_heavy_atom_ang": -1.9, "binding_energy_eV": {"r²SCAN": 536.27, "HSE06": 536.25, "PBEsol": 536.26}, "shifts": [{"from": "the substrate's own line", "eV": {"r²SCAN": 1.92, "HSE06": 1.9, "PBEsol": 1.75}, "initial-state_part_in_r²SCAN_eV": 0.94, "final-state_part_in_r²SCAN_eV": 0.98}, {"from": "free MeSO3H's O bonded to S", "eV": {"r²SCAN": -2.17, "HSE06": -2.2, "PBEsol": -2.26}, "initial-state_part_in_r²SCAN_eV": -0.42, "final-state_part_in_r²SCAN_eV": -1.75}], "in_r²SCAN": {"bader_charge_without_and_with_the_hole_e": [-1.39, -0.8], "species'_gain_of_bader_electrons_with_the_hole": 0.15, "range_of_the_like_atoms'_initial-state_shifts_from_this_one_eV": [0.0, 0.07], "correction_for_the_hole's_images_already_included_eV": 2.64}}, {"line": "S 2p3/2", "atom": "S2", "which_is": "S in CH3O3S, bonded to 3 O and C", "atoms_like_it_with_itself": 1, "bond_lengths_ang": {"O": [1.45, 1.48, 1.49], "C": [1.77]}, "height_over_the_clean_face's_outermost_heavy_atom_ang": -0.9, "binding_energy_eV": {"r²SCAN": 172.77, "HSE06": 172.97, "PBEsol": 172.39}, "shifts": [{"from": "free MeSO3H's S bonded to 3 O and C", "eV": {"r²SCAN": -2.09, "HSE06": -2.1, "PBEsol": -2.16}, "initial-state_part_in_r²SCAN_eV": -0.59, "final-state_part_in_r²SCAN_eV": -1.5}], "in_r²SCAN": {"bader_charge_without_and_with_the_hole_e": [3.25, 2.41], "species'_gain_of_bader_electrons_with_the_hole": 0.14, "correction_for_the_hole's_images_already_included_eV": 2.71}}, {"line": "C 1s", "atom": "C3", "which_is": "C in CH3O3S, bonded to 3 H and S", "atoms_like_it_with_itself": 1, "bond_lengths_ang": {"H": [1.09, 1.09, 1.09], "S": [1.77]}, "height_over_the_clean_face's_outermost_heavy_atom_ang": 0.5, "binding_energy_eV": {"r²SCAN": 290.39, "HSE06": 290.47, "PBEsol": 290.31}, "shifts": [{"from": "free MeSO3H's C bonded to 3 H and S", "eV": {"r²SCAN": -1.74, "HSE06": -1.74, "PBEsol": -1.79}, "initial-state_part_in_r²SCAN_eV": -0.57, "final-state_part_in_r²SCAN_eV": -1.17}], "in_r²SCAN": {"bader_charge_without_and_with_the_hole_e": [-0.13, -1.18], "species'_gain_of_bader_electrons_with_the_hole": 0.11, "correction_for_the_hole's_images_already_included_eV": 2.92}}, {"line": "O 1s", "atom": "O4", "which_is": "O in CH3O3S, bonded to S", "atoms_like_it_with_itself": 1, "bond_lengths_ang": {"S": [1.45]}, "height_over_the_clean_face's_outermost_heavy_atom_ang": -0.6, "binding_energy_eV": {"r²SCAN": 536.23, "HSE06": 536.22, "PBEsol": 536.23}, "shifts": [{"from": "the substrate's own line", "eV": {"r²SCAN": 1.88, "HSE06": 1.87, "PBEsol": 1.72}, "initial-state_part_in_r²SCAN_eV": 0.63, "final-state_part_in_r²SCAN_eV": 1.25}, {"from": "free MeSO3H's O bonded to S", "eV": {"r²SCAN": -2.21, "HSE06": -2.23, "PBEsol": -2.29}, "initial-state_part_in_r²SCAN_eV": -0.73, "final-state_part_in_r²SCAN_eV": -1.48}], "in_r²SCAN": {"bader_charge_without_and_with_the_hole_e": [-1.35, -0.75], "species'_gain_of_bader_electrons_with_the_hole": 0.12, "correction_for_the_hole's_images_already_included_eV": 2.73}}, {"line": "Hf 4f7/2", "atom": "Hf5", "which_is": "surface Hf bonded to 6 O, and to O of the species", "atoms_like_it_with_itself": 1, "bond_lengths_ang": {"O": [2.04, 2.06, 2.06, 2.12, 2.21, 2.33], "species O": [2.3]}, "height_over_the_clean_face's_outermost_heavy_atom_ang": -3.2, "binding_energy_eV": {"r²SCAN": 20.87, "HSE06": 20.86, "PBEsol": 20.5}, "shifts": [{"from": "the substrate's own line", "eV": {"r²SCAN": 0.34, "HSE06": 0.36, "PBEsol": 0.31}, "initial-state_part_in_r²SCAN_eV": 0.24, "final-state_part_in_r²SCAN_eV": 0.1}], "in_r²SCAN": {"bader_charge_without_and_with_the_hole_e": [2.66, 2.81], "correction_for_the_hole's_images_already_included_eV": 2.4}}, {"line": "O 1s", "atom": "O6", "which_is": "surface O bonded to H and 3 Hf", "atoms_like_it_with_itself": 1, "bond_lengths_ang": {"H": [0.97], "Hf": [2.3, 2.33, 2.46]}, "height_over_the_clean_face's_outermost_heavy_atom_ang": -2.5, "binding_energy_eV": {"r²SCAN": 536.88, "HSE06": 536.87, "PBEsol": 536.84}, "shifts": [{"from": "the substrate's own line", "eV": {"r²SCAN": 2.53, "HSE06": 2.52, "PBEsol": 2.33}, "initial-state_part_in_r²SCAN_eV": 1.57, "final-state_part_in_r²SCAN_eV": 0.96}], "in_r²SCAN": {"bader_charge_without_and_with_the_hole_e": [-1.36, null], "correction_for_the_hole's_images_already_included_eV": 2.46}}, {"line": "Hf 4f7/2", "atom": "Hf7", "which_is": "surface Hf bonded to 7 O, and to O of the species", "atoms_like_it_with_itself": 1, "bond_lengths_ang": {"O": "2.07 to 2.47", "species O": [2.54]}, "height_over_the_clean_face's_outermost_heavy_atom_ang": -3.3, "binding_energy_eV": {"r²SCAN": 20.94, "HSE06": 20.92, "PBEsol": 20.56}, "shifts": [{"from": "the substrate's own line", "eV": {"r²SCAN": 0.41, "HSE06": 0.43, "PBEsol": 0.37}, "initial-state_part_in_r²SCAN_eV": 0.36, "final-state_part_in_r²SCAN_eV": 0.05}], "in_r²SCAN": {"bader_charge_without_and_with_the_hole_e": [2.66, 2.8], "correction_for_the_hole's_images_already_included_eV": 2.41}}], "agreement_of_the_functionals": {"shifts_whose_sign_they_agree_on": 9, "shifts_whose_sign_they_disagree_on": 0, "their_mean_span": "0.10 eV, or 6% of the shifts' mean size"}, "clean_face's_top_atoms'_binding_energies_in_r²SCAN_eV": ["O bonded to H and 2 Hf, 2.6 Å deep: 535.39", "O bonded to H and 2 Hf, 1.3 Å deep: 536.52", "Hf bonded to 6 O, 3.3 Å deep: 20.79", "O bonded to H and Hf, 1.5 Å deep: 535.20", "Hf bonded to 7 O, 3.3 Å deep: 20.74", "O bonded to 3 Hf, 3.4 Å deep: 534.43", "O bonded to 4 Hf, 3.5 Å deep: 533.94", "O bonded to 4 Hf, 3.2 Å deep: 534.44"], "structure": {"about": "In Å, with z along the outward normal. The atoms with lines are numbered, and the rest of the species and the slab's nearest atoms follow.", "cell_ang": [[11.045, 0.0, 0.0], [-0.301, 10.819, 0.0], [0.0, 0.0, 24.0]], "atoms": ["O1 0.00 0.00 0.00", "S2 -0.57 -0.92 1.01", "C3 -0.75 0.06 2.47", "O4 0.28 -2.04 1.34", "Hf5 -2.85 -2.20 -1.25", "O6 1.16 6.23 -0.55", "Hf7 2.01 0.85 -1.31", "O -1.97 -1.27 0.66", "H -1.23 -0.55 3.23", "H -1.34 0.94 2.24", "H 0.25 0.34 2.80", "H 1.00 6.56 0.34", "O -3.82 -2.72 -2.97", "O -1.97 -0.67 -2.31", "O -0.86 -2.74 -1.27", "O 1.85 -1.20 -1.60", "O 4.06 0.46 -1.13", "O -4.43 -2.61 0.11", "O 2.32 1.46 -3.32", "O 0.98 2.65 -0.75", "O 2.57 1.23 0.75", "O 0.14 0.78 -2.46", "O -4.25 -0.49 -1.39", "Hf 2.22 4.31 -1.20", "O -2.59 -4.47 -1.69", "Hf -0.76 6.17 -1.88", "Hf 2.54 7.78 -1.88", "O 3.47 2.82 -1.53", "O 0.70 7.45 -2.82", "H 1.87 1.77 1.14", "H 2.55 8.60 0.74", "H -4.50 -3.54 0.37", "O 3.19 5.75 -2.28", "O 0.62 4.52 -2.59", "Hf -0.05 -1.32 -2.59"]}, "run_times": ["the ground state of a slab in VASP, in PBEsol and then r²SCAN and then HSE06, with its answer to a field (114 atoms): 1,467 s on 16 vCPUs (Intel Xeon).", "a core hole of a slab in VASP, in PBEsol and then r²SCAN and then HSE06, 7 runs (114 atoms): 1,010 to 1,366 s each on 16 vCPUs (AMD EPYC, Intel Xeon)."]}